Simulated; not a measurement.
{"formula": "NiSeO3", "space_group": "Pnma", "property": "lattice thermal conductivity", "of": {"temperature_K": 300}, "method": {"name": "the phonons' Boltzmann equation with three-phonon, four-phonon and isotope scattering but none by spins, and wave-like tunnelling between branches, on forces from r²SCAN+U", "program": "The DFT code, phono3py 4.13 and FourPhonon 1.3, with our own scripts for the force constants", "known_error": "In our test of r²SCAN near 300 K on 44 crystals that are bonded in three dimensions, it lay typically 13% above single crystals' measured values and 50% above polycrystals', and one in ten was off by a factor of 2. None of those was a metal or a magnet, or held hydrogen."}, "notes": ["The crystal is taken as perfectly ordered, and any mixing of its elements on one kind of site, as in a solid solution, would usually lower the conductivity, and greatly if their masses differ widely.", "The conductivity is a mean over directions, for the perfect lattice as it is at 0 K, whether or not that survives to this temperature.", "The force constants were fitted to the forces in 70 randomly displaced supercells, with Born charges found by perturbation theory with PBEsol+U, on the crystal as relaxed in that, with a U of 6.2 eV on Ni.", "The forces are those of the antiferromagnetic state that was calculated, at 0 K. Heat that the spins carry is left out, and so is their scattering of phonons. That scattering would lower the lattice's part, above all where the spins are disordered. In our test at 300 K, MnF₂, MnO and MnTe, and NiO and Fe₂O₃ with a U, came out at 0.7 to 1.4 times their measured conductivities, but Cr₂O₃ at 3.4 times.", "The strongest bonds set the cubic forces' share, which says little of a loosely held atom.", "The carriers' medians are weighted by the heat that each mode carries, and that of the free path needn't be the product of the other two. These medians follow whichever modes still carry the heat, so more scattering can raise them.", "Branches are counted from the lowest at each wavevector.", "The phonons' mesh has 315 wavevectors, and a listed mode's share of the heat is that of all its equivalent wavevectors together. The modes nearest Γ also stand for the longer waves that the mesh misses, so their shares, and those of the lowest frequencies, depend on the mesh.", "Tunnelling between branches is in the conductivity, and is left out of the shares of the heat and of the medians.", "The grains' walls are taken to scatter every phonon. The values by axis within one grain have the bulk crystal's tunnelling.", "An element's sites are numbered in the order in which the structure lists them.", "The heat capacity and the diffusivity too are the vibrations' alone.", "Wavevectors q are in the reciprocal axes of the conventional cell.", "The remaining notes are on the crystal's structure and ground state.", "A real form can lie above another if it is made at high pressure or temperature. DFT can also misrank two forms, as r²SCAN puts rutile above anatase, and hcp Co above bcc.", "In our tests on oxides of divalent Mn or Ni, the gap in r²SCAN with a U was mostly too narrow, by up to 1.8 eV.", "r²SCAN+U can choose the wrong magnetic order, or give one to a crystal that really has none."], "structure": {"cell": {"a": 5.903, "b": 7.548, "c": 4.949}, "sites": [["Ni", "4a", 0, 0, 0], ["Se", "4c", 0.0212, 0.25, 0.4805], ["O", "4c", 0.0719, 0.25, 0.8237], ["O", "8d", 0.183, 0.0753, 0.361]], "relaxed_in": "r²SCAN+U (U = 2.4 eV on Ni)", "starting_structure": "a calculated one from the Materials Project"}, "values": {"conductivity_W_per_m_K": 6.9, "conductivity_by_axis_W_per_m_K": {"a": 6.7, "b": 7.1, "c": 7.0}, "isotopically_pure_conductivity_W_per_m_K": 7.1, "conductivity_in_100_nm_grains_W_per_m_K": 5.1, "conductivity_by_axis_within_one_100_nm_grain_W_per_m_K": {"a": 4.7, "b": 5.3, "c": 5.4}, "frequency_below_which_heat_is_carried_in_100_nm_grains_cm-1": {"50%": 98, "90%": 239}, "percent_of_heat_by_the_lowest_three_branches_in_100_nm_grains": 60, "lattice_thermal_diffusivity_mm2_per_s": 2.4, "isochoric_heat_capacity_MJ_per_m3_K": 2.88, "heat_carriers": {"median_free_path_nm": 22, "median_speed_km_per_s": 3.1, "median_lifetime_ps": 6.6, "percent_of_heat_capacity_that_carries_half_the_heat": 1.4}, "frequency_below_which_heat_is_carried_cm-1": {"50%": 81, "90%": 196}, "percent_of_heat_by_frequency_cm-1": {"0 to 50": 29, "50 to 100": 35, "100 to 150": 19, "150 to 200": 8, "200 to 250": 3, "250 to 300": 3, "over 300": 4}, "percent_of_heat_by_branch": {"1": 27, "2": 21, "3": 21, "4": 4, "5": 3, "6": 2, "7 to 60": 21}, "modes_that_carry_the_most_heat": [{"branch": 3, "at": "q = (1/7, 0, 0)", "equivalent_wavevectors": 2, "frequency_cm-1": 47, "speed_km_per_s": 5.7, "lifetime_ps": 30, "percent_of_heat": 3.2}, {"branch": 1, "at": "q = (1/7, 0, 0)", "equivalent_wavevectors": 2, "frequency_cm-1": 26, "speed_km_per_s": 3.2, "lifetime_ps": 75, "percent_of_heat": 2.5}, {"branch": 3, "at": "q = (1/7, 1/5, 0)", "equivalent_wavevectors": 4, "frequency_cm-1": 66, "speed_km_per_s": 5.0, "lifetime_ps": 16, "percent_of_heat": 2.4}, {"branch": 1, "at": "q = (0, 1/5, 0)", "equivalent_wavevectors": 2, "frequency_cm-1": 29, "speed_km_per_s": 3.3, "lifetime_ps": 60, "percent_of_heat": 2.4}, {"branch": 3, "at": "q = (0, 1/5, 0)", "equivalent_wavevectors": 2, "frequency_cm-1": 49, "speed_km_per_s": 5.3, "lifetime_ps": 21, "percent_of_heat": 2.2}, {"branch": 3, "at": "q = (1/7, 0, 1/9)", "equivalent_wavevectors": 4, "frequency_cm-1": 65, "speed_km_per_s": 5.6, "lifetime_ps": 11, "percent_of_heat": 1.9}, {"branch": 3, "at": "q = (1/7, 1/5, 1/9)", "equivalent_wavevectors": 8, "frequency_cm-1": 83, "speed_km_per_s": 5.3, "lifetime_ps": 6.7, "percent_of_heat": 1.9}, {"branch": 1, "at": "q = (1/7, 1/5, 1/9)", "equivalent_wavevectors": 8, "frequency_cm-1": 44, "speed_km_per_s": 3.0, "lifetime_ps": 20, "percent_of_heat": 1.9}], "heat_capacity_weighted_anharmonic_linewidth_percent_of_frequency": 1.8, "cubic_forces_at_classical_thermal_displacements_percent_of_harmonic": 14, "four_phonon_percent_of_heat_carrying_phonons_scattering": 4, "tunnelling_percent_of_conductivity": 6}, "ground_state": {"method": "r²SCAN+U", "program": "dft", "energy_above_hull_meV_per_atom": 17, "magnetic_order": "antiferromagnetic"}, "notes_on_the_results": {"notes": ["The conductivity would be 4% higher without four-phonon scattering, and 1% higher in the relaxation-time approximation.", "Our own correction for the longest sound waves, which phono3py's mesh samples poorly, gives 13% of the conductivity.", "Tunnelling isn't calculated again for the mean values without four-phonon scattering, with one isotope of each element and in grains, but is held at 0.39 W/(m K).", "By the fitted force constants, the lowest optical mode at Γ is 128 cm⁻¹, moving the atoms mostly along a, with 73% of its kinetic energy on Ni and 19% on O (18% on O2); and the lowest mode of the waves that double the cell, at q = (0, 1/2, 0), is 70 cm⁻¹, moving the atoms mostly along a, with 44% of its kinetic energy on Se, 32% on Ni and 24% on O (16% on O2).", "A separate calculation of its harmonic spectrum, by frozen waves, found no imaginary mode at its own wavevectors.", "The remaining notes are on the crystal's structure and ground state.", "The crystal lies 17 meV per atom above another structure of this formula, one from the Materials Project in space group C2/c."]}, "run_times": {"this_property": ["Drawing of randomly displaced supercells: 4 s on 4 vCPUs (Intel Xeon).", "r²SCAN+U single point, 74 runs (spin-polarised): from 21 s (60 atoms, 6 k-points) to 83 s (100 atoms, 2×2×2 k-mesh) on 16 vCPUs (AMD EPYC), summing to 54 min.", "PBEsol+U single point (20 atoms, 54 k-points, spin-polarised): 30 s on 4 vCPUs (AMD EPYC).", "PBEsol+U single point (20 atoms, 180 k-points, spin-polarised): 15 s on 16 vCPUs (AMD EPYC).", "PBEsol+U relaxation (20 atoms, 54 k-points, spin-polarised, 8 steps): 18 s on 16 vCPUs (AMD EPYC).", "PBEsol+U single point with band energies, 3 runs (20 atoms, 180 k-points, spin-polarised): from 16 s (bands at 10 k-points) to 26 s (bands at 102 k-points) on 16 vCPUs, summing to 65 s.", "PBEsol+U DFPT permittivity and Born charges with their ground state (20 atoms, 54 k-points, 96-point k-mesh for the field's response in a reduced basis, spin-polarised): 4.3 min on 16 vCPUs (AMD EPYC).", "phono3py and FourPhonon, phonon Boltzmann transport with three-phonon scattering and randomly sampled four-phonon processes, after a fit of force constants to given forces (20 atoms, 315 three-phonon q-points): 5.4 min on 16 vCPUs (Intel Xeon).", "Together these used 17 vCPU-hours."]}}